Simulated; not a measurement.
{"formula": "MnPtO4", "space_group": "Cmmm", "property": "magnetic ground state among collinear orders", "method": {"name": "r²SCAN+U (U = 1.7 eV on Mn)", "program": "dft", "known_error": "On oxides and halides with a U in our tests, it told rightly whether a magnet has a net moment or is an antiferromagnet in 158 of 184, missed measured ordered moments by 0.3 μB on average, and gave an order to 10 of 11 that really have none. Its competing phases and elements may have used one too. Put on one zero, their energies agreed within 0.13 meV per atom in nine of ten, but about one magnetic run in fifty ended in another state."}, "notes": ["The moments are spins alone, and a site's is that within a sphere whose radius is about 0.4 of its atom's shortest bond.", "The values with spin–orbit coupling rest on a further run, with no atom moved and the spins started along c. All the others leave it out.", "The polarisation is averaged over about 0.1 eV.", "Moments that are too large can reverse the polarisation's sign, as they do in iron."], "caution": "Some of these results are doubtful; see the notes after them.", "structure": {"cell": {"a": 6.318, "b": 6.32, "c": 3.052}, "sites": [["Mn", "2a", 0, 0, 0], ["Pt", "2c", 0.5, 0, 0.5], ["O", "4h", 0.1867, 0, 0.5], ["O", "4i", 0, 0.2997, 0]], "relaxed_in": "r²SCAN+U (U = 1.7 eV on Mn)", "starting_structure": "a calculated one, made by putting other elements into a structure from the Materials Project or the Crystallography Open Database and relaxing it with the learned potential PET-OMat"}, "values": {"magnetic_order": "ferromagnetic", "kind_of_order_is_decided_in_this_method": false, "net_moment_μB_per_formula_unit": 3.17, "magnetisation_T": 0.61, "site_moments_μB": {"Mn": 2.77}, "spin_polarisation_at_fermi_level_percent": 32, "with_spin_orbit": {"sizes_of_spin_moments_μB": {"Mn": 2.77}, "net_spin_moment_μB_per_formula_unit": 3.17}, "without_it_on_the_same_k_points": {"sizes_of_spin_moments_μB": {"Mn": 2.77}, "net_spin_moment_μB_per_formula_unit": 3.18}, "list_of_orders": [{"order": "spins opposed in none of the Mn–Mn pairs at 3.05 Å and all at 4.47 Å", "energy_meV_per_magnetic_atom": -1.4}, {"order": "parallel spins", "energy_meV_per_magnetic_atom": 0}, {"order": "spins opposed in half of the Mn–Mn pairs at 3.05 Å and none at 4.47 Å", "energy_meV_per_magnetic_atom": 26}, {"order": "spins opposed in none of the Mn–Mn pairs at 3.05 Å and half at 4.47 Å", "energy_meV_per_magnetic_atom": 27}, {"order": "spins opposed in all of the Mn–Mn pairs at 3.05 Å and none at 4.47 Å", "energy_meV_per_magnetic_atom": 35}]}, "ground_state": {"method": "r²SCAN+U", "program": "dft", "energy_above_hull_meV_per_atom": 20}, "notes_on_the_results": {"notes": ["By their coarse meshes of k-points, the list's energies can be several meV off.", "The magnetic order is undecided, since the lowest states are too close to rank with confidence. One of them has opposed spins and no net moment, and the values are for another.", "This is the lowest state found from ten collinear starts. The list's distances and energies, per Mn, are from rougher runs with fewer k-points, on the structure relaxed from parallel spins. With the full k-points, and relaxed only where that promised a gain, the best other state lies 0.5 meV per Mn higher. The list leaves out further states, from +29 up.", "The electrons with a U may settle in several states, and this is the lowest that a search found in this cell.", "The crystal comes out as a metal with its U, which suits insulators: a U favours moments, and an order of charges or orbitals that would open a gap can be missed."]}}